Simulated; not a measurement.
{"subject": "Diffusion of one Ru adatom on Cu(100) with Co in a quarter of its top layer", "series": ["Adatoms on Cu(100) with Co in a quarter of its top layer, in which the adatom changes", "Ru adatoms on Cu(100), with a solute in a quarter of its top layer, in which the solute changes"], "substrate": "The cell has Co₄Cu₇₆ and one adatom, in 10.08 × 10.08 Å at 90°, and is 22.6 Å high. It was cut from the fcc crystal (a = 3.564 Å in PBEsol), with close-packed rows along x, and its lowest 32 atoms are held. The added element's arrangement is a chosen model, p(2×2), and wasn't compared with others, such as mixed, clustered or misfitted ones. In PBEsol the slab's moments of over 0.3 μB are of both signs. The clean slab was relaxed in each semilocal method, also from one random shake, which found nothing lower by over 0.02 eV. No other reconstruction was tried, whatever the real face does.", "method": {"PBEsol": "Plane-wave PAW in the DFT code, with a cutoff of 420 eV (the middle of a smooth one), 3 × 3 k-points centred on Γ, Gaussian smearing of 0.15 eV extrapolated to zero, and a dipole correction. Spin is collinear, with a free moment. Each site and saddle is converged to 0.03 eV/Å on DFT's own forces, and each saddle's DFT curvature along its path is negative or nearly zero, unless a doubt says otherwise. Forces had an SCF tolerance of 1e-6 eV an atom, which is looser than the default. Each energy had the default, and the program's search for lower electronic states. In a magnetic slab that search keeps the order of the slab's moments.", "r²SCAN+rVV10": "Converged in the same way at its own lattice constant (-0.1%), with a cutoff of 510 eV. Its points began at PBEsol's, and it had no search of its own for other sites or paths.", "RPBE": "Converged in the same way at its own lattice constant (+3.1%), with a cutoff of 420 eV. Its points began at PBEsol's, and it had no search of its own for other sites or paths.", "search": "The learned potential PET-OMat-S v1.0.0, corrected to this case's 54 PBEsol points, proposed the structures. From 15 unlike places it found 2 sites and traced 2 paths between sites, and 6 exchanges with one surface atom, of which DFT followed the lowest if it came within about 0.6 eV of the hops. Every energy here is DFT's, but which sites a saddle joins, and the stability of each point in other directions, rest on that corrected potential.", "left_out": "The energies have no zero-point or thermal part, and no spin–orbit coupling. The cell is neutral, and the surface has no defects but those named."}, "known_errors": ["No measurement on a strained, capped, alloyed or partly covered metal was compared. Against 87 measured barriers on flat faces, mostly of metals, r²SCAN+rVV10's median error is 26% (0.08 eV), more often too high than too low, which misses our mark of 20%. Between cases that share an adatom or a substrate and differ by over 0.1 eV, it has the right order in 169 of 186 pairs, with a mean error of 47% of the mean difference. The measurements have errors too, and those of different laboratories sometimes differ severalfold. On the 67 that all three have, the median errors are 25% in r²SCAN+rVV10, 26% in PBEsol and 19% in RPBE.", "Against 26 measured adsorption energies of metal atoms, nearly all on metals, r²SCAN+rVV10's median error is 26% (0.53 eV; always guessing the measured median gives 15%), and it binds too strongly in 21. That misses our mark of 10%.", "A harder search from other starts, begun on another potential, was made for 24 random cases of this sort. It changed none of 31 barriers by over 0.03 eV, and 2 more had a value in only one of the searches. Rearranged structures are only met by chance, and it met one over 0.1 eV below the usual search's lowest in 1 of those cases. In one its lowest site was 1.6 eV (20%) higher.", "In 15 random cases on flat metals, two more layers with a finer k-mesh and more vacuum changed barriers by a mean of 0.01 eV (2% of their mean size) and at most 0.03 eV, and adsorption energies by a mean of 0.04 eV (1% or less of their mean size) and at most 0.14 eV. In 1 case the larger cell gave no barrier. In one more the two cells' lowest sites were unlike structures, 2.8 eV apart.", "In 11 random cases on flat metals, a wider cell changed barriers by a mean of 0.01 eV (3% of their mean size) and at most 0.07 eV, and adsorption energies by a mean of 0.04 eV (1% of their mean size) and at most 0.11 eV. In one more the two cells' lowest sites were unlike structures, 1.1 eV apart."], "meanings": "An adsorption energy is from the clean slab and the free atom, and is negative where the atom binds. A barrier for hopping is the highest saddle on the lowest route that was found from the adatom's lowest site to a copy of it, less that site's energy. A structure counts as rearranged, and not as a site, if an atom of the slab has left its place, or if the adatom lies over 2 Å below where it would touch the slab from above (by covalent radii). In an exchange the adatom takes a surface atom's place, and that atom becomes the adatom. Its barrier also counts from the lowest site.", "doubts": ["Some of these results are doubtful; see the notes after them."], "energies_eV": {"barrier for hopping, in the easiest direction": {"PBEsol": 1.558, "r²SCAN+rVV10": 1.048, "RPBE": 1.349}, "barrier for exchange with a surface atom": {"PBEsol": 0.597, "r²SCAN+rVV10": 0.805, "RPBE": 0.562}, "adsorption energy": {"PBEsol": -5.367, "r²SCAN+rVV10": -4.323, "RPBE": -3.905}}, "agreement_between_methods": ["The barrier for hopping spans 0.510 eV among these 3 methods, or 39% of their mean size.", "The adsorption energy spans 1.462 eV among these 3 methods, or 32% of their mean size.", "Of the easiest hop and exchange, exchange is lower in PBEsol, r²SCAN+rVV10 and RPBE.", "They agree on the sign of each energy that more than one of them gives."], "rates_per_second": {"about": "At 25, 100, 250 and 400 °C, for crossing one copy of that saddle from the site that its barrier counts from, by transition-state theory with no tunnelling or recrossing. Every method takes PBEsol's prefactors, which treat the adatom alone, on a held slab, as a quantum harmonic oscillator. The prefactors haven't been checked against measurements, and an error of 0.1 eV in a barrier changes a rate 49-fold at 25 °C and 5.6-fold at 400 °C.", "hopping, in the easiest direction": {"prefactor": "4.4e12, 4.4e12, 4.4e12, 4.3e12 (from vibrations of 4.0, 4.1 and 5.6 THz at the site, and 3.5 and 5.9 THz across the saddle)", "PBEsol": "2.0e-14, 4.0e-9, 4.3e-3, 9.4e0", "r²SCAN+rVV10": "8.5e-6, 3.1e-2, 3.5e2, 6.2e4", "RPBE": "6.9e-11, 2.6e-6, 4.4e-1, 3.5e2", "fastest_over_slowest": "4.2e8, 7.7e6, 8.2e4, 6.6e3"}, "exchange with a surface atom": {"prefactor": "4.4e12, 4.4e12, 4.4e12, 4.3e12 (assumed to be that for hopping in the easiest direction, so these rates may be tenfold off or more)", "PBEsol": "3.6e2, 3.8e4, 7.7e6, 1.5e8", "r²SCAN+rVV10": "1.1e-1, 5.9e1, 7.7e4, 4.1e6", "RPBE": "1.4e3, 1.1e5, 1.7e7, 2.7e8", "fastest_over_slowest": "1.3e4, 1.9e3, 2.2e2, 66"}}, "routes_in_PBEsol": {"barrier for hopping, in the easiest direction": "Routes of this height span the whole plane. On the corrected potential one of them has 4 moves, of 2.2, 2.2, 2.8 and 2.8 Å, and advances by (5.0, 5.0) Å.", "barrier for exchange with a surface atom": "On the corrected potential the Cu atom that is pushed out ends 3.6 Å from where the adatom was."}, "sites_and_saddles_in_PBEsol": {"lowest site": {"place": "0.2 Å from a fourfold hollow", "nearest_neighbours_A": "1 Co at 2.19, 2 Cu at 2.41, 1 Cu at 2.48", "height_over_the_clean_slab's_outermost_atom_A": 1.47, "most_displaced_atom_of_the_slab": "Cu, by 0.15 Å", "adatom's_Bader_charge_e": -0.09, "adatom's_Hirshfeld_moment_muB_along_the_top_layer's": 1.74, "change_in_the_work_function_eV": -0.25, "atoms_around_the_adatom_A": "Ru 0.00 0.00 0.00; Co 1.14 1.14 -1.48; Cu 1.17 -1.54 -1.43; Cu -1.54 1.17 -1.43; Cu -1.45 -1.44 -1.40; Cu -0.16 -0.16 -3.15; Cu 2.35 -0.17 -3.21; Cu -0.17 2.36 -3.21; Cu 3.61 1.10 -1.49; Cu 1.10 3.62 -1.49; Cu 3.64 -1.42 -1.48; Cu -0.16 -2.68 -3.21; Cu -1.43 3.65 -1.48; Cu -2.68 -0.16 -3.21"}, "saddle of the hop": {"energy_over_the_lowest_site_eV": 1.558, "place": "0.5 Å from a bridge", "nearest_neighbours_A": "1 Cu at 2.26, 1 Cu at 2.39", "height_over_the_clean_slab's_outermost_atom_A": 1.53, "most_displaced_atom_of_the_slab": "Cu, by 0.55 Å", "adatom's_Bader_charge_e": -0.07, "adatom's_Hirshfeld_moment_muB_along_the_top_layer's": 1.99, "change_in_the_work_function_eV": -0.26, "adatom's_rough_share_of_the_motion_along_the_path": 0.85, "atoms_around_the_adatom_A": "Ru 0.00 0.00 0.00; Cu 0.00 0.93 -2.05; Cu 0.01 -1.82 -1.54; Co 2.24 0.69 -1.37; Co -2.23 0.69 -1.37; Cu -2.47 -1.78 -1.46; Cu 2.50 -1.78 -1.46; Cu -1.30 -0.55 -3.34; Cu 1.32 -0.55 -3.34; Cu 0.01 3.29 -1.56"}, "saddle of the exchange": {"energy_over_the_lowest_site_eV": 0.597, "nearest_neighbours_A": "1 Co at 2.14, 1 Cu at 2.34, 1 Cu at 2.40, 1 Cu at 2.56", "height_over_the_clean_slab's_outermost_atom_A": 0.97, "most_displaced_atom_of_the_slab": "Cu, by 1.33 Å, with its neighbours 1 Co at 2.23, 1 Cu at 2.29, 1 Ru at 2.34, 1 Cu at 2.51, 1 Cu at 2.53 Å", "adatom's_Bader_charge_e": -0.09, "adatom's_Hirshfeld_moment_muB_along_the_top_layer's": 1.47, "change_in_the_work_function_eV": 0.0, "adatom's_rough_share_of_the_motion_along_the_path": 0.39, "atoms_around_the_adatom_A": "Ru 0.00 0.00 0.00; Co 0.79 1.69 -1.06; Cu 1.45 -1.83 -0.22; Cu -1.91 -1.09 -0.95; Cu -1.84 1.52 -0.93; Cu -0.52 0.21 -2.61; Cu 1.96 0.22 -2.63; Cu -0.53 -2.27 -2.64; Cu 3.42 -0.92 -0.95; Cu 3.25 1.56 -0.99; Co 0.62 -3.73 -1.06; Cu -0.56 2.76 -2.75; Cu 1.95 -2.27 -2.65; Cu -3.05 0.24 -2.73; Cu -1.85 -3.58 -0.99"}, "end of the exchange": {"nearest_neighbours_A": "1 Co at 2.37, 1 Cu at 2.44, 1 Co at 2.50, 1 Cu at 2.52, 1 Cu at 2.54, 2 Cu at 2.55, 1 Cu at 2.57, 1 Cu at 2.58", "height_over_the_clean_slab's_outermost_atom_A": 0.04, "most_displaced_atom_of_the_slab": "Cu, by 2.45 Å, with its neighbours 1 Co at 2.39, 1 Cu at 2.40, 1 Cu at 2.43, 1 Ru at 2.44 Å", "place": "in the place of the atom that it pushed out", "adatom's_Bader_charge_e": -0.19, "adatom's_Hirshfeld_moment_muB_along_the_top_layer's": 0.76, "change_in_the_work_function_eV": -0.11, "atoms_around_the_adatom_A": "Ru 0.00 0.00 0.00; Co -0.03 2.37 -0.07; Cu 1.27 -1.34 1.60; Co -0.05 -2.50 -0.03; Cu 1.27 1.21 -1.82; Cu -2.54 -0.06 -0.04; Cu 1.26 -1.31 -1.78; Cu -1.30 1.21 -1.83; Cu -1.28 -1.31 -1.80; Cu 2.58 -0.04 0.01; Cu 2.48 2.45 -0.03; Cu -2.54 2.45 -0.03; Cu -0.02 -0.06 -3.58; Cu -2.54 -2.57 -0.04; Cu 2.53 -2.61 -0.01"}, "other site 1": {"energy_over_the_lowest_site_eV": 0.0, "place": "0.2 Å from a fourfold hollow", "nearest_neighbours_A": "1 Co at 2.19, 2 Cu at 2.41, 1 Cu at 2.48", "height_over_the_clean_slab's_outermost_atom_A": 1.47, "most_displaced_atom_of_the_slab": "Cu, by 0.15 Å", "adatom's_Bader_charge_e": -0.09, "adatom's_Hirshfeld_moment_muB_along_the_top_layer's": 1.74, "change_in_the_work_function_eV": -0.25, "atoms_around_the_adatom_A": "Ru 0.00 0.00 0.00; Co 1.14 1.14 -1.48; Cu 1.17 -1.54 -1.43; Cu -1.54 1.17 -1.43; Cu -1.45 -1.44 -1.40; Cu -0.16 -0.16 -3.15; Cu 2.35 -0.17 -3.21; Cu -0.17 2.36 -3.21; Cu 3.61 1.10 -1.49; Cu 1.10 3.62 -1.49; Cu 3.64 -1.42 -1.48; Cu -0.17 -2.68 -3.21; Cu -1.43 3.65 -1.48; Cu -2.68 -0.16 -3.21"}}, "clean_surface": {"work_function_eV": {"PBEsol": 4.7, "r²SCAN+rVV10": 4.6, "RPBE": 4.33}, "top_layer's_d_band_centre_from_the_Fermi_level_eV": {"PBEsol": {"Co": -1.08, "Cu": -2.32}}, "largest_Hirshfeld_moment_of_an_atom_muB": {"PBEsol": 1.63, "r²SCAN+rVV10": 1.94, "RPBE": 1.81}}, "free_atom": {"moment_muB": {"PBEsol": 4.0, "r²SCAN+rVV10": 4.0, "RPBE": 4.0}}, "notes_on_the_results": {"doubts": ["PBEsol converged on a lower saddle than the one given, which the search's last paths don't include, so it may have missed a lower route."]}, "run_times": ["r²SCAN+rVV10 relaxation of a bulk metal in the DFT code (1 atoms): 8 s on 8 vCPUs (AMD EPYC).", "r²SCAN+rVV10 relaxation of a clean slab (80 atoms): 1,371 s on 16 vCPUs (AMD EPYC).", "PBEsol relaxation of a bulk metal in the DFT code (1 atoms): 7 s on 8 vCPUs (AMD EPYC).", "PBEsol relaxation of a clean slab, 2 runs (80 atoms): 58 to 667 s each on 16 vCPUs (AMD EPYC).", "search for sites and paths on the learned potential PET-OMat-S v1.0.0 (81 atoms): 164 s on 8 vCPUs (AMD EPYC).", "PBEsol single points that steer the search in the DFT code, 13 runs (81 atoms): 178 to 668 s each on 16 vCPUs (AMD EPYC, Intel Xeon, Intel Xeon 6975P-C).", "search for sites and paths on the learned potential PET-OMat-S v1.0.0, corrected to the DFT points so far, 9 runs (81 atoms): 153 to 367 s each on 8 vCPUs (AMD EPYC, Intel Xeon).", "PBEsol points that settle a minimum, and its search for lower states, in the DFT code, 4 runs (81 atoms): 1,400 to 2,766 s each on 16 vCPUs (AMD EPYC, Intel Xeon).", "PBEsol points that settle a saddle, and its search for lower states, in the DFT code, 5 runs (81 atoms): 792 to 5,285 s each on 16 vCPUs (AMD EPYC, Intel Xeon).", "PBEsol single point of a clean slab, with the search for lower states, in the DFT code (80 atoms): 633 s on 16 vCPUs (AMD EPYC).", "PBEsol states of a free atom in the DFT code (1 atoms): 14 s on 8 vCPUs (AMD EPYC).", "PBEsol single points for the adatom's vibrations in the DFT code, 2 runs (81 atoms): 324 to 927 s each on 16 vCPUs (AMD EPYC, Intel Xeon).", "r²SCAN+rVV10 single point of a clean slab, with the search for lower states, in the DFT code (80 atoms): 1,351 s on 16 vCPUs (AMD EPYC).", "r²SCAN+rVV10 states of a free atom in the DFT code (1 atoms): 43 s on 8 vCPUs (AMD EPYC).", "r²SCAN+rVV10 points that settle a minimum, and its search for lower states, in the DFT code, 2 runs (81 atoms): 4,904 to 5,551 s each on 16 vCPUs (AMD EPYC).", "r²SCAN+rVV10 points that settle a saddle, and its search for lower states, in the DFT code, 2 runs (81 atoms): 6,010 to 7,327 s each on 16 vCPUs (AMD EPYC).", "RPBE relaxation of a bulk metal in the DFT code (1 atoms): 6 s on 8 vCPUs (AMD EPYC).", "RPBE relaxation of a clean slab, 2 runs (80 atoms): 43 to 813 s each on 16 vCPUs (AMD EPYC).", "RPBE single point of a clean slab, with the search for lower states, in the DFT code (80 atoms): 840 s on 16 vCPUs (AMD EPYC).", "RPBE states of a free atom in the DFT code (1 atoms): 16 s on 8 vCPUs (AMD EPYC).", "RPBE points that settle a minimum, and its search for lower states, in the DFT code, 2 runs (81 atoms): 1,718 to 1,778 s each on 16 vCPUs (AMD EPYC).", "RPBE points that settle a saddle, and its search for lower states, in the DFT code, 2 runs (81 atoms): 3,356 to 3,469 s each on 16 vCPUs (AMD EPYC, Intel Xeon).", "r²SCAN+rVV10 points that settle a saddle, and its search for lower states, in the DFT code (81 atoms): 160 s on one H100.", "RPBE points that settle a saddle, and its search for lower states, in the DFT code (81 atoms): 69 s on one H100."]}